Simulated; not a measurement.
{"formula": "Ca2CuBe2P3", "space_group": "P6_3/mmc", "property": "optical response and colour of a metal", "method": {"name": "r²SCAN", "program": "dft", "known_error": "In our tests on 21 metals, its reflectance near 633 nm missed the measured one by 4 percentage points in the median, but by 19 to 28 in copper, TiN and AuAl₂, and in an earlier test by 38 in VN."}, "notes": ["The spectrum is that of independent particles, without local fields or spin–orbit coupling. The free electrons' damping isn't calculated, but taken as 0.1 eV. The transitions between bands are smeared by 0.1 eV, and their lifetimes, which would smooth peaks and dips, are left out.", "A reflectance is a flat surface's at normal incidence, and the colour is that of its mirror reflection in daylight. They and ε are means over polarisations. The film is free-standing and has that mean ε, and the sunlight is AM1.5G. The sphere is far smaller than the wavelength, and a value for a range is a mean over photon energy."], "caution": "Some of these results are doubtful; see the notes after them.", "values": {"unscreened_plasma_energy_of_free_electrons_eV": null, "polarisation_of_plasmon_and_onset": "none, as they are those of the mean ε", "lowest_plasmon_eV": null, "interband_onset_eV": 1.93, "reflectance_percent": {"450 nm": 39, "550 nm": 39, "633 nm": 35, "650 nm": 34}, "permittivity_at_633_nm": {"ε1": 16, "ε2": 1.1}, "interband_ε2": {"0.5 eV": 0.01, "0.75 eV": 0.0, "1 eV": 0.0, "1.25 eV": 0.12, "1.5 eV": 0.34, "2 eV": 1.6, "3 eV": 12, "5 eV": 11}, "colour_CIELAB": {"L*": 68, "a*": -1, "b*": 0, "C*": 1}, "sunlight_absorbed_by_an_opaque_piece_percent": 67, "daylight_through_a_10_nm_film_percent": 42, "width_of_hyperbolic_range_eV": 0.0, "absorption_of_a_small_sphere_in_water_um2_per_um3": {"400 to 700 nm": 5.9, "700 to 1350 nm": 0.16}, "mean_interband_ε2_from_800_to_2500_nm": 0.08}, "structure": {"cell": {"a": 3.869, "c": 21.077}, "sites": [["Ca", "4e", 0, 0, 0.1543], ["Cu", "2c", "1/3", "2/3", 0.25], ["Be", "4f", "1/3", "2/3", 0.5381], ["P", "2d", "1/3", "2/3", 0.75], ["P", "4f", "1/3", "2/3", 0.067]], "relaxed_in": "r²SCAN", "starting_structure": "a calculated one, made by putting other elements into a structure from the Materials Project or the Crystallography Open Database and relaxing it with the learned potential PET-OMat"}, "ground_state": {"method": "r²SCAN", "program": "dft", "energy_above_hull_meV_per_atom": 25, "magnetic_order": "none"}, "notes_on_the_results": {"notes": ["In this method it is a semimetal, whose few free carriers depend on how the Fermi level is smeared. Their plasma energy comes out about 0.6 eV (0.7 across c and 0.3 along c), which is too rough to count as a value, and the plasmon gets none either.", "Up to 8 eV, the mean ε₂ of the transitions between bands has local peaks of 13 at 3.1 eV and 14 at 4.3 eV. It first reaches 1 at 1.93 eV.", "At 633 nm, depending on the polarisation, it reflects 37% across c and 31% along c, a contrast of 6 points.", "Between 0.5 and 5 eV, a small sphere of it in water absorbs with its most prominent peak at 3.48 eV, where its cross-section for each volume is 20 μm² per μm³ and ε is 0.33 + 10i for the polarisation that absorbs most. By 5 eV that cross-section has risen further, to 35. The sphere's plasmon needs ε₁ near −3.5 and a small ε₂.", "From 5.30 eV to 6.55 eV, ε₁ is negative for one polarisation and positive for another, and that is the widest of several such stretches. But to count as hyperbolic it has to be larger in size than ε₂ in both, and no such range is 0.05 eV wide. Within that stretch it comes nearest at 6.32 eV, where ε is −2.7 + 9.1i across c and 2.5 + 10i along c.", "The remaining notes are on the crystal's structure and ground state.", "The ground state's bands, in r²SCAN, touch or overlap only slightly, and that functional can close a real gap."]}, "run_times": {"this_property": ["r²SCAN single point with independent-particle optics (16 atoms, 242 k-points, 159 bands, k·p interpolation between the k-points): 3.1 min on 4 vCPUs (Intel Xeon)."]}}